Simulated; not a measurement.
{"formula": "La6RuRhIn2", "space_group": "R-3", "property": "orbital make-up of the electronic states", "method": {"name": "r²SCAN, with Löwdin's projections of the states", "program": "our DFT code", "known_error": "In our tests on 61 crystals, our DFT code and VASP agreed within 0.05 eV on a centre and 1 point on a share nine times in ten, but another choice of orbitals often changes a share by 10 to 60% of itself, and typically moves a centre by 0.1 eV, or by 0.3 for an early metal's d and 0.7 for a metal's p."}, "notes": ["Our DFT code projects the states on free atoms' orbitals, made orthogonal by Löwdin's method, and our own script averages over energy, so counts and shares are approximate.", "A shell's centre is the mean energy of the middle 80% of its filled states, over all its element's atoms, and its marks are the means around their 10% and 90% points. Its count includes its share of the bonds, so a formally empty shell has one too.", "Energies are from the Fermi level, and states are counted down to −12 eV, or −17 for La 5d, In 5s and In 5p. A shell may have gaps between its marks, so its centre is a mean and needn't be a level. Weight in a distant band can pull a mark far out, and the centre too.", "Densities of states are of both spins, and are converged to about 5%, except beside narrow peaks and in dips. Those at the Fermi level are averaged over about 0.1 eV, so beside a steep edge they take in its tail.", "The rest of the states lies in shells that aren't named, such as most elements' outer s, or in no orbital, as between the atoms. Most metals' empty p shells aren't projected on, so their neighbours' counts and shares take in part of that weight.", "The d shell of La is wide enough to take in part of the neighbours' states, so its weight in the filled states and at the Fermi level can be too high.", "The f shell of La is empty in the free atom, so its count is mixed in from other states, and its weight in the filled states and at the Fermi level depends much on the projection.", "These states are calculated without spin–orbit coupling, which would split In 5p."], "values": {"filled_shells": {"La 5d": {"electrons_per_atom": 2.0, "centre_eV": -1.87, "lower_mark_eV": -3.9, "upper_mark_eV": -0.4}, "La 4f": {"electrons_per_atom": 0.2, "centre_eV": -1.78, "lower_mark_eV": -3.4, "upper_mark_eV": -0.3}, "Ru 4d": {"electrons_per_atom": 7.4, "centre_eV": -2.62, "lower_mark_eV": -3.3, "upper_mark_eV": -1.6}, "Rh 4d": {"electrons_per_atom": 8.3, "centre_eV": -3.33, "lower_mark_eV": -3.6, "upper_mark_eV": -2.3}, "In 5s": {"electrons_per_atom": 1.3, "centre_eV": -5.01, "lower_mark_eV": -5.3, "upper_mark_eV": -4.2}, "In 5p": {"electrons_per_atom": 2.4, "centre_eV": -0.93, "lower_mark_eV": -1.9, "upper_mark_eV": -0.3}}, "states_at_the_fermi_level_per_eV_per_atom": 0.53, "mean_states_per_eV_per_atom_in_ranges_from_the_fermi_level": {"−1.5 to 0 eV": 0.87, "−0.3 to 0 eV": 0.51, "0 to 0.3 eV": 0.79, "0 to 1.5 eV": 1.12}, "shares_at_the_fermi_level_percent": {"La 5d": 60, "In 5p": 19, "La 4f": 7, "Ru 4d": 2, "Rh 4d": 1, "the rest": 10}, "states_at_the_fermi_level_per_eV_per_atom_of_its_element": {"La 5d": 0.53, "La 4f": 0.062, "Ru 4d": 0.1, "Rh 4d": 0.076, "In 5s": 0.01, "In 5p": 0.5}}, "structure": {"cell": {"a": 7.817, "c": 18.498}, "sites": [["La", "18f", 0.0037, 0.4324, 0.7497], ["Ru", "3a", 0, 0, 0], ["Rh", "3b", 0, 0, 0.5], ["In", "6c", 0, 0, 0.2507]], "relaxed_in": "r²SCAN", "starting_structure": "a calculated one from the Alexandria database"}, "ground_state": {"method": "r²SCAN", "program": "our DFT code", "energy_above_hull_meV_per_atom": 58, "magnetic_order": "none"}, "notes_on_the_results": {"notes": ["Within 1.5 eV of the Fermi level the density of states, per eV and atom and averaged over about 0.1 eV, is highest (1.71) at the upper end of that range. Within 1.5 eV of the Fermi level it is lowest (0.50) at −0.10 eV.", "The remaining notes are on the crystal's structure and ground state.", "The crystal's relaxation began in space group P-1 with 10 atoms in the primitive cell, and ended within 0.03 Å of the higher symmetry of space group R-3."]}, "run_times": {"this_property": ["Our DFT code, r²SCAN single point with density of states (10 atoms, 6×6×6 k-mesh, 11×11×11 k-mesh for the density of states): 32 s on 16 vCPUs (AMD EPYC)."]}}